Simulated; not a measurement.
{"formula": "MnPtAsO6", "space_group": "C2/c", "property": "band gap", "method": {"name": "HSE06, without phonons or spin–orbit coupling", "program": "dft", "known_error": "In our tests on 44 magnetic insulators of 3d metals, HSE06 missed the measured gap, mostly an edge of absorption, by 0.7 eV on average, and was usually too wide."}, "notes": ["The least direct gap is taken within one spin.", "HSE06's band edges were sought on its k-mesh, at points where the ground state's bands lie at or near their edges, and where its own levels pointed to a narrower gap. So a place that symmetry doesn't fix is usually taken from those bands, and is only rough.", "HSE06 can hold up moments and open a false gap in a compound that is really a metal, as many with one d electron or a mixed valence are.", "HSE06 with spin–orbit coupling isn't set up here for magnets.", "Spin–orbit coupling, which is left out, may change this gap.", "Coordinates of k are in the reciprocal axes of the conventional cell.", "The remaining notes are on the crystal's structure and ground state.", "r²SCAN+U can choose the wrong magnetic order, or give one to a crystal that really has none.", "With a U, an order of the d orbitals can distort a crystal far more than it really does."], "caution": "The crystal's structure or ground state is in some doubt; see the notes after the results.", "values": {"band_gap_eV": 1.19, "gap_type": "indirect", "valence_top_at": "near k = (0.01, 1, 0.43)", "conduction_bottom_at": "zone-boundary point k = (0, 1, 0)", "least_direct_gap_eV": 1.33, "least_direct_gap_at": "near k = (0.04, 0.99, −0.18)", "band_gap_with_spin_orbit_eV": null, "sizes_of_the_largest_moments_within_atomic_spheres_μB": {"Mn": 3.48}}, "structure": {"cell": {"a": 5.048, "b": 8.452, "c": 8.714, "beta": 93.64}, "sites": [["Mn", "4a", 0, 0, 0], ["Pt", "4e", 0, 0.3307, 0.25], ["As", "4e", 0, 0.6634, 0.25], ["O", "8f", 0.139, 0.49, 0.6341], ["O", "8f", 0.1492, 0.1805, 0.6327], ["O", "8f", 0.1826, 0.1673, 0.1284]], "relaxed_in": "r²SCAN+U (U = 1.7 eV on Mn)", "starting_structure": "a calculated one from the Alexandria database"}, "ground_state": {"method": "r²SCAN+U", "program": "dft", "energy_above_hull_meV_per_atom": 50, "band_gap_eV": 0.0, "band_gap_with_spin_orbit_eV": 0.0, "magnetic_order": "ferromagnetic", "kind_of_order_is_decided_in_this_method": false}, "notes_on_the_results": {"notes": ["Both edges belong to the majority spin.", "The structure was relaxed as a metal's, since r²SCAN+U leaves it no gap.", "The remaining notes are on the crystal's structure and ground state.", "The crystal's relaxation began in space group P-31c with 18 atoms in the primitive cell, and didn't keep that symmetry.", "The gap depends on the magnetic order: on the k-points of the final runs in r²SCAN+U, an order with opposed spins at +10.1 meV per Mn has a gap of about 0.3 eV, where the given order has none.", "The crystal comes out as a metal with its U, which suits insulators: a U favours moments, and an order of charges or orbitals that would open a gap can be missed."]}, "run_times": {"this_property": ["HSE06 single point with band energies, 2 runs (18 atoms, 75 k-points, spin-polarised): 82 s (bands at 14 k-points) and 1.8 min (bands at 13 k-points) on 16 vCPUs (AMD EPYC)."]}}